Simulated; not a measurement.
{"formula": "Ni2MnCl6", "space_group": "C2/m", "property": "band gap", "method": {"name": "HSE06, without phonons or spin–orbit coupling", "program": "dft", "known_error": "In our tests on 44 magnetic insulators of 3d metals, HSE06 missed the measured gap, mostly an edge of absorption, by 0.7 eV on average, and was usually too wide."}, "notes": ["Whether the gap is direct is judged in the zone of the magnetic cell, which is twice as large as the crystal's primitive cell and folds its bands.", "Excitations within a partly filled d shell can absorb light far below this gap.", "The remaining notes are on the crystal's structure and ground state.", "r²SCAN+U+rVV10 can choose the wrong magnetic order, or give one to a crystal that really has none."], "structure": {"cell": {"a": 13.111, "b": 3.532, "c": 8.443, "beta": 105.43}, "sites": [["Ni", "4i", 0.3318, 0, 0.6627], ["Mn", "2a", 0, 0, 0], ["Cl", "4i", 0.0382, 0, 0.3105], ["Cl", "4i", 0.2982, 0, 0.3691], ["Cl", "4i", 0.3591, 0, 0.9576]], "relaxed_in": "r²SCAN+U+rVV10 (U = 2.4 eV on Ni and 1.7 eV on Mn)", "starting_structure": "a calculated one from the Alexandria database"}, "values": {"band_gap_eV": 3.69, "gap_type": "indirect, but nearly direct", "least_direct_gap_eV": 3.71, "sizes_of_the_largest_moments_within_atomic_spheres_μB": {"Mn": 4.48, "Ni": 1.69, "Cl": 0.14}}, "ground_state": {"method": "r²SCAN+U+rVV10", "program": "dft", "energy_above_hull_meV_per_atom": 9, "band_gap_eV": 2.64, "magnetic_order": "antiferromagnetic"}, "run_times": {"this_property": ["HSE06 single point with band energies (18 atoms, 24 k-points, bands at 2 k-points, spin-polarised): 39 s on 16 vCPUs (Intel Xeon)."]}}